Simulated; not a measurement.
{"formula": "La6AuIn", "space_group": "I4/mmm", "property": "Mössbauer parameters", "of": {"nucleus": "197Au"}, "method": {"name": "r²SCAN", "program": "dft", "known_error": "Those of linear gold(I) were 11 to 38% too small, and those of square-planar gold(III) up to 1.9 mm/s off, most of all where the measured one is near zero."}, "notes": ["Spin–orbit coupling is left out, which can move the gradients at and beside Au and In. In our tests it moved some heavy elements' by next to nothing, and Bi's in Bi₂Se₃ by over half.", "The line was fitted to shifts from −1.47 to +2.45 mm/s, so one outside that range may be further off."], "structure": {"cell": {"a": 5.636, "c": 16.264}, "sites": [["La", "4e", 0, 0, 0.277], ["La", "8g", 0, 0.5, 0.1091], ["Au", "2a", 0, 0, 0], ["In", "2b", 0, 0, 0.5]], "relaxed_in": "r²SCAN", "starting_structure": "a calculated one from the Alexandria database"}, "values": {"sites": {"Au": {"isomer_shift_mm_per_s": null, "quadrupole_splitting_mm_per_s": -0.56, "Vzz_1e21_V_per_m2": -5.29, "asymmetry": 0, "Vzz_axis": "along c"}}}, "ground_state": {"method": "r²SCAN", "program": "dft", "energy_above_hull_meV_per_atom": 90, "magnetic_order": null}, "notes_on_the_results": {"notes": ["The parameters are for atoms at rest. Velocities are for the γ ray of 77.3 keV. The splitting has the sign of eQVzz, for the ground level's tabulated quadrupole moment Q of +547 mb (Stone, IAEA, INDC(NDS)-0833, 2021).", "At Au the isomer shift comes out as +6.25 mm/s.", "By Löwdin's projections in the DFT code, Au's d orbitals hold 9.64 electrons, and dxy + dx²−y² − (dxz + dyz)/2 − dz² is +0.01, with z along the axis of Vzz. These counts move charge from anions to cations, so they compare only between sites with like neighbours, and to about 0.03 electron. A positive imbalance makes Vzz more positive, but uneven p orbitals, which aren't counted, often outweigh it.", "The isomer shift is against a source in Pt, from the density at the nucleus by a straight line that is fitted to the measured shifts of 12 sites. It misses those by nearly a fifth of their range, so the shift isn't given as a value."]}, "run_times": {"this_property": ["r²SCAN single point with electric field gradients (8 atoms, 1,728 k-points): 1.9 min on 4 vCPUs (Intel Xeon).", "r²SCAN single point with electric field gradients on a coarser k-mesh as a check (8 atoms, 800 k-points): 59 s on 4 vCPUs (Intel Xeon).", "r²SCAN single point (8 atoms, 392 k-points): 24 s on 4 vCPUs (AMD EPYC).", "Together these used 13 vCPU-minutes."]}}